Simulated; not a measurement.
{"formula": "LaRhSn2", "space_group": "Cmcm", "property": "dilute substitutional solute", "of": {"solute": "Se"}, "method": {"name": "r²SCAN supercell, relaxed in a fixed cell and corrected for its strain", "program": "dft", "known_error": "In pure non-magnetic metals, plain r²SCAN missed 22 measured heats of solution by 0.13 eV on average and up to 0.5, 32 changes of volume by 0.6 Å³ and up to 3.8, with transition metals' the worst, and 18 bindings with a vacancy by 0.07 eV and up to 0.2, and all three heats at saturation were 0.3 to 0.7 eV too high; no compound was checked."}, "notes": ["One atom of Se took the place of one of Sn or Rh or La in a supercell of 48 atoms that repeats every 10.3 Å, and the atoms were relaxed in the fixed cell. Each of four unlike sites was calculated.", "An element's sites are numbered in the order in which the structure lists them.", "The values leave out spin–orbit coupling."], "values": {"replaces": "Sn", "site": ["Sn", "4c", 0, 0.4556, 0.25], "heat_of_solution_from_its_element_eV": -1.18, "chemical_potential_of_the_replaced_atom_for_that_heat_from_its_element_eV": -0.56, "heat_of_solution_at_saturation_eV": 1.67, "change_of_volume_Å3_per_solute_atom": -3.0}, "structure": {"cell": {"a": 4.576, "b": 18.861, "c": 4.618}, "sites": [["La", "4c", 0, 0.112, 0.25], ["Rh", "4c", 0, 0.3205, 0.25], ["Sn", "4c", 0, 0.4556, 0.25], ["Sn", "4c", 0, 0.7492, 0.25]], "relaxed_in": "r²SCAN", "starting_structure": "a calculated one from the Materials Project"}, "ground_state": {"method": "r²SCAN", "program": "dft", "energy_above_hull_meV_per_atom": 0, "magnetic_order": "none"}, "notes_on_the_results": {"notes": ["Its heat of solution on Sn1 is −1.18 eV, counted from trigonal Se (space group P3_121), so dissolving it gives off heat. That is for the growth of the host that favours the solute most, with a chemical potential, counted from the element at 0 K, of −0.56 eV for Sn, in equilibrium with solid LaRhSn from the Materials Project. The heat would be −0.71 eV on Sn2, 0.00 eV on Rh and 1.08 eV on La, in the growth that favours each. So those differences needn't be site preferences. The Se prefers the site of Sn1 to that of Rh by 1.23 eV where the host is grown poorest in Sn, the site of Sn1 to that of Rh by 0.80 eV where it is poorest in Rh, and the site of Sn1 to that of Rh by 0.96 eV where it is poorest in La. At saturation the heat on Sn1 is 1.67 eV, with chemical potentials, counted from the elements at 0 K, of −2.72 eV for Se and −0.42 eV for Sn, in equilibrium with solid La₂Rh₃Sn₅ from the Materials Project and solid LaSe from the Materials Project. The higher the heat at saturation, the less dissolves.", "With the Se on Sn1, relaxing moves the nearest atoms: 1 Rh by under 0.01 Å; 2 Sn by 0.06 Å outwards. The Se ends 0.15 Å off the site, and as nearest neighbours has 1 Rh at 2.40 Å and 2 Sn at 3.00 Å. By the cell's stress and the host's bulk modulus, each atom of Se would shrink the crystal by 3.0 Å³, or 12% of a mean atom's volume. This state has no moments, and no run started with one on the solute.", "On Sn2 the Se would change the volume by −5.4 Å³, and has 4 Rh at 2.52 Å. On Rh it would change the volume by +11.4 Å³, ends 0.57 Å off the site, and has 2 Sn at 2.57 to 3.05 Å. On La it would change the volume by +0.2 Å³, ends 1.54 Å off the site, and has 2 Rh at 2.58 Å, 3 Sn at 2.80 to 3.08 Å and 1 La at 3.09 Å.", "No site between the atoms was calculated. Each cell was relaxed again after the Se had been pushed 0.3 Å off its place, so that no symmetry could hold it. That lowered the cell's energy by 0.15 eV for the lone Se on Rh and 1.53 eV for the lone Se on La, and the results above are for those forms. A lower form may still have been missed. Zero-point motion and the entropy of vibrations are left out."]}, "run_times": {"this_property": ["Choice of a supercell: 3 s on 16 vCPUs (AMD EPYC).", "r²SCAN single point, 17 runs: from 29 s (8 atoms, 720 k-points) to 4.3 min (48 atoms, 120 k-points) on 16 vCPUs (AMD EPYC), summing to 37 min.", "r²SCAN relaxation in a fixed cell, 14 runs (48 atoms, 18 k-points): from 37 s (4 steps) to 2.2 min (11 steps) on 16 vCPUs (AMD EPYC), summing to 17 min.", "Together these used 15 vCPU-hours.", "Its runs, timed or not, include those on the perfect crystal, but not any shared ones behind its elements' energies and its competing phases."]}}